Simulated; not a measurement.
{"formula": "Mn6O11F", "space_group": "C2", "property": "band gap", "method": {"name": "HSE06, without phonons or spin–orbit coupling", "program": "dft", "known_error": "In our tests HSE06 left no gap in two magnets that are measured to have one of about 1 eV or more."}, "notes": ["The calculation keeps the crystal's symmetry, so it could miss a gap that needs orbitals or charges to order, or atoms to pair.", "The remaining notes are on the crystal's structure and ground state.", "r²SCAN+U can choose the wrong magnetic order, or give one to a crystal that really has none."], "caution": "The crystal's structure or ground state is in some doubt; see the notes after the results.", "structure": {"cell": {"a": 8.496, "b": 6.347, "c": 6.841, "beta": 111.55}, "sites": [["Mn", "2a", 0, 0, 0], ["Mn", "2b", 0, 0.0193, 0.5], ["Mn", "4c", 0.1666, 0.5241, 0.6667], ["Mn", "4c", 0.1749, 0.5285, 0.1754], ["O", "2a", 0, 0.7114, 0], ["O", "4c", 0.0658, 0.5215, 0.3703], ["O", "4c", 0.1011, 0.0202, 0.2942], ["O", "4c", 0.1646, 0.2168, 0.6643], ["O", "4c", 0.1655, 0.828, 0.6659], ["O", "4c", 0.2301, 0.0192, 0.0346], ["F", "2a", 0, 0.3204, 0]], "relaxed_in": "r²SCAN+U (U = 1.7 eV on Mn)", "starting_structure": "a calculated one from the Materials Project"}, "values": {"band_gap_eV": 0.0, "sizes_of_the_largest_moments_within_atomic_spheres_μB": {"Mn": 2.81}}, "ground_state": {"method": "r²SCAN+U", "program": "dft", "energy_above_hull_meV_per_atom": 28, "band_gap_eV": 0.0, "magnetic_order": "antiferromagnetic", "kind_of_order_is_decided_in_this_method": false}, "notes_on_the_results": {"notes": ["The remaining notes are on the crystal's structure and ground state.", "The magnetic order is undecided, since the lowest states are too close to rank with confidence.", "The crystal comes out as a metal with its U, which suits insulators: a U favours moments, and an order of charges or orbitals that would open a gap can be missed."]}, "run_times": {"this_property": ["HSE06 single point with band energies, 2 runs (36 atoms, 48 k-points, bands at 7 k-points, spin-polarised): 2.5 to 3.1 min each on 32 vCPUs.", "PBEsol+U single point, 6 runs (36 atoms, 12 k-points, spin-polarised): 16 to 22 s each on 4 vCPUs (AMD EPYC), summing to 2.0 min.", "PBEsol+U search for the lowest filling of the orbitals (36 atoms, 12 k-points, spin-polarised, light settings): 99 s on 4 vCPUs (AMD EPYC).", "Together these used 3.2 vCPU-hours."]}}